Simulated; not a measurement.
{"formula": "CsLi2Cl3", "space_group": "Pbcn", "property": "Seebeck coefficient against doping and temperature", "of": {"carriers": "holes"}, "method": {"name": "Boltzmann equation at a constant relaxation time, on r²SCAN's bands with spin–orbit coupling and without rVV10", "program": "The DFT code and BoltzTraP2 26.3.1", "known_error": "In our only tests with gaps over 1 eV in r²SCAN, on three oxides and TiCoSb, whose gaps reach 2.2 eV, it fell short of all 14 measured coefficients, typically by a third. Our checks add no k-points between the lines that a note describes, so a value can occasionally be off by several times what they show, above all where many bands cross near an edge, as in a supercell."}, "notes": ["Each mass is that of one parabolic band with as many holes and the same conductivity or Seebeck coefficient.", "While one sign of carrier conducts, the coefficient depends on how the relaxation time changes with energy, and not on its length. The second set of values has scattering in proportion to the density of states, which in doped crystals missed measurements by more, nearly always falling short, and sometimes had the wrong sign.", "Doping only moves the Fermi level in the static crystal's bands, which is crude at 10²¹ per cm³. Phonon drag and polarons are left out, and whether the crystal can be so doped or so heated isn't calculated.", "The remaining notes are on the crystal's structure and ground state.", "The gap of a halide in r²SCAN+rVV10 is typically 25 to 35% too narrow, by our tests."], "caution": "Some of these results are doubtful; see the notes after them.", "structure": {"cell": {"a": 12.282, "b": 7.302, "c": 6.75}, "sites": [["Cs", "4c", 0, 0.1893, 0.25], ["Li", "8d", 0.1864, 0.3526, 0.7378], ["Cl", "4c", 0, 0.6786, 0.25], ["Cl", "8d", 0.2436, 0.0992, 0.5557]], "relaxed_in": "r²SCAN+rVV10", "starting_structure": "a calculated one from the Materials Project"}, "values": {"net_doping_per_cm3": [1e+18, 1e+19, 1e+20, 1e+21], "seebeck_coefficient_microvolt_per_K": {"300 K": [686, 488, 292, 119], "600 K": [788, 590, 393, 204], "900 K": [848, 649, 451, 258]}, "seebeck_coefficient_with_scattering_by_density_of_states_microvolt_per_K": {"300 K": [636, 438, 239, 49], "600 K": [723, 525, 327, 134], "900 K": [784, 586, 388, 195]}, "seebeck_coefficient_by_axis_microvolt_per_K": {"a": {"300 K": [772, 574, 383, 225], "600 K": [null, null, null, null], "900 K": [null, null, null, null]}, "b": {"300 K": [671, 472, 276, 99], "600 K": [775, 577, 380, 193], "900 K": [839, 641, 443, 251]}, "c": {"300 K": [734, 536, 340, 156], "600 K": [798, 599, 401, 203], "900 K": [833, 635, 436, 238]}}, "conductivity_over_relaxation_time_1e18_per_ohm_m_s": {"300 K": [0.0094, 0.094, 0.91, 6.8], "600 K": [0.005, 0.05, 0.5, 4.3], "900 K": [0.0034, 0.034, 0.34, 3.1]}, "conductivity_over_relaxation_time_by_axis_1e18_per_ohm_m_s": {"a": {"300 K": [0.00053, 0.0053, 0.053, 0.58], "600 K": [null, null, null, null], "900 K": [null, null, null, null]}, "b": {"300 K": [0.022, 0.22, 2.1, 14], "600 K": [0.01, 0.1, 1.0, 8.4], "900 K": [0.0066, 0.066, 0.65, 6.0]}, "c": {"300 K": [0.0059, 0.059, 0.59, 5.8], "600 K": [0.0041, 0.041, 0.41, 3.7], "900 K": [0.0027, 0.027, 0.27, 2.5]}}, "fermi_level_below_the_valence_band_top_eV": {"300 K": [-0.15, -0.09, -0.03, 0.04], "600 K": [-0.37, -0.25, -0.13, -0.01], "900 K": [-0.62, -0.44, -0.26, -0.08]}, "conductivity_mass_in_electron_masses": {"300 K": [3.0, 3.0, 3.1, 4.2], "600 K": [5.6, 5.6, 5.7, 6.5], "900 K": [8.3, 8.3, 8.4, 9.0]}, "seebeck_mass_in_electron_masses": {"300 K": [4.4, 4.4, 4.4, 4.5], "600 K": [4.9, 4.9, 4.9, 5.0], "900 K": [5.2, 5.2, 5.2, 5.2]}, "highest_power_factor_over_relaxation_time_1e10_W_per_m_K2_s": {"300 K": 11, "600 K": 18, "900 K": 21}, "doping_at_that_power_factor_per_cm3": {"300 K": 4e+20, "600 K": 1e+21, "900 K": 1e+21}, "seebeck_coefficient_at_that_power_factor_microvolt_per_K": {"300 K": 173, "600 K": 204, "900 K": 258}, "gap_of_these_bands_eV": 6.29}, "ground_state": {"method": "r²SCAN+rVV10", "program": "dft", "energy_above_hull_meV_per_atom": 1, "magnetic_order": "none"}, "notes_on_the_results": {"notes": ["The bands have a gap of 6.29 eV, against a gap of 6.30 eV without spin–orbit coupling. Without spin–orbit coupling the ground state has a narrower gap, of 6.20 eV, but these bands' own was kept.", "The sums count the calculated bands' states within 1.2 eV of the band edges, with BoltzTraP2's limit on the Fermi function's argument (fd._FD_XMAX) set to 60. For the second set, our script finds the mean squared velocity at each energy in bins of 0.005 meV, on up to eight randomly shifted k-meshes.", "BoltzTraP2 interpolated the bands from 369 k-points that symmetry leaves distinct, and misses further points near the edges by about 1 meV. The crystal's lattice planes lie up to 12.3 Å apart, so each k-point near a band edge was put on a line of 16 across the zone, at right angles to those planes. As a check, the sums were repeated with lines of half as many, and with a Fourier series that is smoother from one line to the next, each time with other random shifts. That changes the given tables of Seebeck coefficients and conductivities by 4% or less, with a coefficient's size taken as at least 86 μV/K and at most 500. Any that it changes by over 5%, or doesn't give, is null, as is an axis's coefficient wherever its conductivity is. So is any mass or power factor that rests on one, or itself changes by over 10%, or whose best doping isn't settled.", "The values without an axis are for grains of all orientations side by side. It can conduct under 5% as well along a as it does at best, so the coefficient there is of little use.", "The highest power factor is sought among the dopings of 10¹⁷ to 10²¹ per cm³ that give the coefficient the carriers' own sign, and leave the Fermi level within 0.5 eV of the gap. At 600 and 900 K it is still rising at one of those limits."]}, "run_times": {"this_property": ["r²SCAN single point (24 atoms, 18 k-points): 12 s on 4 vCPUs (AMD EPYC).", "r²SCAN single point (24 atoms, 64 k-points): 17 s on 16 vCPUs (AMD EPYC).", "r²SCAN single point with band energies (24 atoms, 18 k-points, bands at 54 k-points): 17 s on 16 vCPUs (AMD EPYC).", "r²SCAN single point with band energies (24 atoms, 18 k-points, bands at 4 k-points): 19 s on 4 vCPUs (AMD EPYC).", "r²SCAN+SOC single point with band energies, 3 runs (24 atoms, 18 k-points): from 29 s (bands at 63 k-points) to 43 s (bands at 22 k-points) on 16 vCPUs, summing to 1.9 min.", "r²SCAN+SOC single point with band energies, 2 runs (24 atoms, 18 k-points, bands at 141 k-points): 3.3 to 5.2 min each on 16 vCPUs (Intel Xeon).", "BoltzTraP2, band interpolation and Boltzmann transport, 3 runs (24 atoms, 34 bands): from 22 s (199 irreducible k-points) to 38 s (369 irreducible k-points) on 4 vCPUs (AMD EPYC), summing to 92 s.", "Together these used 3.1 vCPU-hours."]}}